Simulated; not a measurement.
{"formula": "NdMoO4Cl", "space_group": "Pbam", "property": "electric field gradients and quadrupole couplings", "method": {"name": "r²SCAN", "program": "our DFT code", "known_error": "In our tests on 74 crystals, 83 quadrupole couplings of various elements lay typically 10% from the measured ones, and within 25% four times in five, though small ones can be far off."}, "notes": ["The gradients are for atoms at rest. Vzz is the tensor's principal value of largest size. A coupling is the size of eQVzz/h, for the isotope's tabulated quadrupole moment Q (Stone, IAEA, INDC(NDS)-0833, 2021). A site's number counts its element's sites in the structure's order.", "Any hyperfine field from the 4f moments of Nd is left out.", "The remaining notes are on the crystal's structure and ground state.", "Nd is calculated as trivalent, with its 4f electrons held in the core, so their moment and levels are left out. Its PAW file is pslibrary's, regenerated with an added f projector that was set by agreement with VASP.", "The gap in r²SCAN is usually too narrow, but the 4f levels that are left out, above all Pr's and Tb's, can really lie inside a wide gap, and make the real one narrower still."], "caution": "Some of these results are doubtful; see the notes after them.", "structure": {"cell": {"a": 6.964, "b": 20.019, "c": 7.475}, "sites": [["Nd", "4g", 0.0257, 0.1116, 0], ["Nd", "4h", 0.2294, 0.8604, 0.5], ["Mo", "4g", 0.0821, 0.318, 0], ["Mo", "4h", 0.2114, 0.0681, 0.5], ["O", "4g", 0.0413, 0.2319, 0], ["O", "4g", 0.1394, 0.6418, 0], ["O", "4h", 0.0587, 0.6026, 0.5], ["O", "4h", 0.2261, 0.9809, 0.5], ["O", "8i", 0.0693, 0.0965, 0.316], ["O", "8i", 0.2292, 0.3436, 0.1838], ["Cl", "4g", 0.244, 0.9917, 0], ["Cl", "4h", 0.045, 0.2425, 0.5]], "relaxed_in": "r²SCAN", "starting_structure": "a calculated one from the Materials Project"}, "values": {"sites": {"Nd1": {"Vzz_1e21_V_per_m2": null}, "Nd2": {"Vzz_1e21_V_per_m2": null}, "Mo1": {"Vzz_1e21_V_per_m2": 7.52, "asymmetry": 0.41, "isotope": "95Mo", "quadrupole_coupling_size_MHz": 4.0, "highest_NQR_line_MHz": 1.16}, "Mo2": {"Vzz_1e21_V_per_m2": 7.71, "asymmetry": 0.33, "isotope": "95Mo", "quadrupole_coupling_size_MHz": 4.1, "highest_NQR_line_MHz": 1.21}, "O1": {"Vzz_1e21_V_per_m2": 2.3, "asymmetry": 0.94, "isotope": "17O", "quadrupole_coupling_size_MHz": 1.42, "highest_NQR_line_MHz": 0.379}, "O2": {"Vzz_1e21_V_per_m2": -2.69, "asymmetry": 0.73, "isotope": "17O", "quadrupole_coupling_size_MHz": 1.66, "highest_NQR_line_MHz": 0.46}, "O3": {"Vzz_1e21_V_per_m2": -2.7, "asymmetry": 0.8, "isotope": "17O", "quadrupole_coupling_size_MHz": 1.67, "highest_NQR_line_MHz": 0.457}, "O4": {"Vzz_1e21_V_per_m2": -2.61, "asymmetry": 0.97, "isotope": "17O", "quadrupole_coupling_size_MHz": 1.61, "highest_NQR_line_MHz": 0.429}, "O5": {"Vzz_1e21_V_per_m2": -3.24, "asymmetry": 0.76, "isotope": "17O", "quadrupole_coupling_size_MHz": 2.0, "highest_NQR_line_MHz": 0.551}, "O6": {"Vzz_1e21_V_per_m2": -3.09, "asymmetry": 0.83, "isotope": "17O", "quadrupole_coupling_size_MHz": 1.91, "highest_NQR_line_MHz": 0.52}, "Cl1": {"Vzz_1e21_V_per_m2": 3.29, "asymmetry": 0.4, "Vzz_axis": "along b", "isotope": "35Cl", "quadrupole_coupling_size_MHz": 6.5, "highest_NQR_line_MHz": 3.34}, "Cl2": {"Vzz_1e21_V_per_m2": 7.41, "asymmetry": 0.47, "Vzz_axis": "towards a neighbouring Nd", "isotope": "35Cl", "quadrupole_coupling_size_MHz": 14.6, "highest_NQR_line_MHz": 7.58}}}, "ground_state": {"method": "r²SCAN", "program": "our DFT code", "energy_above_hull_meV_per_atom": 0, "magnetic_order_without_4f_moments": "none"}, "notes_on_the_results": {"notes": ["In 10²¹ V/m², Vzz comes out as +4.94 (asymmetry 0.19) at Nd1 and +4.3 (asymmetry 0.84) at Nd2. That isn't given as a value, since the 4f electrons are frozen as a round shell, which leaves out their own gradient.", "By Löwdin's projections, Cl1's p orbital along the axis of Vzz holds 1.78 electrons, and the two across it 1.87 each on average; Cl2's p orbital along the axis of Vzz holds 1.74 electrons, and the two across it 1.90 each on average. These counts move charge from anions to cations, so they compare only between sites with like neighbours, and to about 0.03 electron. In our tests an imbalance of under 0.2 electron followed the gradient poorly.", "Where the asymmetry is near 1, Vzz's sign and axis say little."]}, "run_times": {"this_property": ["Our DFT code, r²SCAN single point with electric field gradients (56 atoms, 36 k-points): 43 s on 16 vCPUs (AMD EPYC).", "Our DFT code, r²SCAN single point (56 atoms, 36 k-points): 66 s on 16 vCPUs (AMD EPYC).", "Together these used 29 vCPU-minutes."]}}